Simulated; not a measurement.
{"formula": "AcAlTeO6", "space_group": "P-31c", "property": "relaxed structure and formation energy", "method": {"name": "r²SCAN", "program": "dft", "known_error": "On oxides and halides in our tests, it missed measured formation enthalpies by 0.07 eV per atom and volumes by 1% on average."}, "notes": ["A learned potential took the relaxation's first steps, and DFT finished it. No distortion of lower symmetry was looked for, except any that an order of spins or orbitals brings, so the crystal may be unstable against one.", "The values with spin–orbit coupling rest on a further run, with no atom moved. All the others leave it out.", "The hull is built from a list of measured and predicted phases of these elements, in the same method. Most of those were relaxed by a learned potential and then loosely by DFT, which in a few left the potential's cell as it was.", "The formation energy is relative to fcc Al, fcc Ac, trigonal Te and O₂ molecules.", "Our list of phases has no other structure of this formula, so none was compared.", "Actinium has no stable isotope, so this crystal is radioactive.", "The gap in r²SCAN is typically 20 to 30% too narrow, by our tests."], "structure": {"cell": {"a": 5.098, "c": 10.836}, "sites": [["Al", "2c", "1/3", "2/3", 0.25], ["Ac", "2b", 0, 0, 0], ["Te", "2d", "2/3", "1/3", 0.25], ["O", "12i", 0.0015, 0.3828, 0.1504]], "relaxed_in": "r²SCAN", "before_relaxation": {"source": "a calculated one from the Alexandria database", "space_group": "P-31c", "cell": {"a": 5.151, "c": 10.863}, "sites": [["Al", "2c", "1/3", "2/3", 0.25], ["Ac", "2b", 0, 0, 0], ["Te", "2d", "2/3", "1/3", 0.25], ["O", "12i", 0.0026, 0.3826, 0.1493]]}}, "values": {"formation_energy_eV_per_atom": -2.603, "energy_above_hull_meV_per_atom": 0, "cohesive_energy_eV_per_atom": 5.54, "band_gap_eV": 4.22, "gap_is_direct": false, "least_direct_gap_eV": 4.41, "density_g_per_cm3": 6.5, "volume_Å3_per_atom": 13.55, "magnetic_order": "none", "formation_energy_with_spin_orbit_eV_per_atom": -2.593, "band_gap_with_spin_orbit_eV": 4.19, "least_direct_gap_with_spin_orbit_eV": 4.33, "dimensions_of_bonding": 3, "is_polar": false, "nearest_neighbours_Å": {"Al–O": 1.92, "Te–O": 1.93, "Ac–O": 2.54}, "neighbours": {"Al": "6 O at 1.92 Å [AlO₆ octahedron, angles 80 to 98°]", "Ac": "6 O at 2.54 Å [AcO₆ octahedron, angles 83 to 97°]", "Te": "6 O at 1.93 Å [TeO₆ octahedron, angles 80 to 98°]", "O": "1 Al at 1.92 Å, 1 Te at 1.93 Å (Al–O–Te 100°) and 1 Ac at 2.54 Å"}, "lowest_mixture_of_other_formulas": [{"formula": "Ac2TeO6", "space_group": "P2_12_12_1", "share_of_atoms": 0.5, "formation_energy_eV_per_atom": -2.735, "structure_is_by_analogy": true}, {"formula": "Al2TeO6", "space_group": "P4_2/mnm", "share_of_atoms": 0.5, "formation_energy_eV_per_atom": -2.38, "structure_is_by_analogy": true}], "energy_above_that_mixture_meV_per_atom": -45}, "notes_on_the_results": {"notes": ["Through its 6 O, Al shares edges with 3 Te, and corners with 6 Ac. Through its 6 O, Ac shares corners with 6 Al and 6 Te. Through its 6 O, Te shares edges with 3 Al, and corners with 6 Ac.", "The relaxed crystal is itself among the listed phases, one from Alexandria.", "No moments survive from a start with parallel spins.", "The band gap is indirect, from a point near k = (0.25, 0, 0) to Γ. The least direct gap lies at Γ. Here k is in the reciprocal axes of the conventional cell."]}, "run_times": {"relaxation_and_ground_state": ["The learned potential PET-MAD, first guess at the structure, which DFT may not use (18 atoms): 14 s on 4 vCPUs (Intel Xeon).", "r²SCAN single point, 3 runs (18 atoms): from 14 s (32 k-points) to 52 s (48 k-points, spin-polarised) on 4 vCPUs (Intel Xeon), summing to 1.7 min.", "r²SCAN relaxation (18 atoms, 48 k-points, 6 steps): 79 s on 4 vCPUs (Intel Xeon).", "r²SCAN single point with band energies, 2 runs (18 atoms, 48 k-points): 26 s (bands at 15 k-points) and 32 s (bands at 35 k-points) on 4 vCPUs (Intel Xeon).", "r²SCAN+SOC single point with band energies (18 atoms, 32 k-points, bands at 10 k-points): 61 s on 16 vCPUs (Intel Xeon).", "Together these used 33 vCPU-minutes."]}}